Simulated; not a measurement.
{"formula": "Sc12AgIn3", "space_group": "P4/mmm", "property": "orbital make-up of the electronic states", "method": {"name": "r²SCAN, with Löwdin's projections of the states", "program": "our DFT code", "known_error": "In our tests on 61 crystals, our DFT code and VASP agreed within 0.05 eV on a centre and 1 point on a share nine times in ten, but another choice of orbitals often changes a share by 10 to 60% of itself, and typically moves a centre by 0.1 eV, or by 0.3 for an early metal's d and 0.7 for a metal's p."}, "notes": ["Our DFT code projects the states on free atoms' orbitals, made orthogonal by Löwdin's method, and our own script averages over energy, so counts and shares are approximate.", "A shell's centre is the mean energy of the middle 80% of its filled states, over all its element's atoms, and its marks are the means around their 10% and 90% points. Its count includes its share of the bonds, so a formally empty shell has one too.", "Energies are from the Fermi level, and states are counted down to −12 eV, or −17 for Sc 3d, In 5s and In 5p. A shell may have gaps between its marks, so its centre is a mean and needn't be a level. Weight in a distant band can pull a mark far out, and the centre too.", "Densities of states are of both spins, and are converged to about 5%, except beside narrow peaks and in dips. Those at the Fermi level are averaged over about 0.1 eV, so beside a steep edge they take in its tail.", "The rest of the states lies in shells that aren't named, such as most elements' outer s, or in no orbital, as between the atoms. Most metals' empty p shells aren't projected on, so their neighbours' counts and shares take in part of that weight.", "The d shell of Sc is wide enough to take in part of the neighbours' states, so its weight in the filled states and at the Fermi level can be too high.", "These states are calculated without spin–orbit coupling, which would split In 5p.", "The remaining notes are on the crystal's structure and ground state.", "r²SCAN can give a metal moments that are too large, or that the real one lacks, and can choose the wrong order."], "caution": "The crystal's structure or ground state is in some doubt; see the notes after the results.", "structure": {"cell": {"a": 4.515, "c": 17.916}, "sites": [["Sc", "1a", 0, 0, 0], ["Sc", "1b", 0, 0, 0.5], ["Sc", "2g", 0, 0, 0.2459], ["Sc", "4i", 0, 0.5, 0.1207], ["Sc", "4i", 0, 0.5, 0.3736], ["Ag", "1c", 0.5, 0.5, 0], ["In", "1d", 0.5, 0.5, 0.5], ["In", "2h", 0.5, 0.5, 0.2465]], "relaxed_in": "r²SCAN", "starting_structure": "a calculated one from the Alexandria database"}, "values": {"filled_shells": {"Sc 3d": {"electrons_per_atom": 1.8, "centre_eV": -1.02, "lower_mark_eV": -3.2, "upper_mark_eV": -0.2}, "Ag 4d": {"electrons_per_atom": 9.7, "centre_eV": -4.85, "lower_mark_eV": -5.0, "upper_mark_eV": -4.6}, "In 5s": {"electrons_per_atom": 1.3, "centre_eV": -5.85, "lower_mark_eV": -6.8, "upper_mark_eV": -3.5}, "In 5p": {"electrons_per_atom": 2.9, "centre_eV": -1.88, "lower_mark_eV": -3.6, "upper_mark_eV": -0.7}}, "states_at_the_fermi_level_per_eV_per_atom": 0.8, "mean_states_per_eV_per_atom_in_ranges_from_the_fermi_level": {"−1.5 to 0 eV": 0.99, "−0.3 to 0 eV": 1.11, "0 to 0.3 eV": 0.76, "0 to 1.5 eV": 1.19}, "shares_at_the_fermi_level_percent": {"Sc 3d": 84, "In 5p": 4, "Ag 4d": 1, "the rest": 11}, "states_at_the_fermi_level_per_eV_per_atom_of_its_element": {"Sc 3d": 0.9, "Ag 4d": 0.079, "In 5s": 0.006, "In 5p": 0.17}}, "ground_state": {"method": "r²SCAN", "program": "our DFT code", "energy_above_hull_meV_per_atom": 46, "magnetic_order": "ferromagnetic", "kind_of_order_is_decided_in_this_method": false}, "notes_on_the_results": {"notes": ["Within 1.5 eV of the Fermi level the density of states, per eV and atom and averaged over about 0.1 eV, is highest (1.84) at +0.85 eV. Within 1.5 eV of the Fermi level it is lowest (0.54) at the lower end of that range.", "The remaining notes are on the crystal's structure and ground state.", "The magnetic order is undecided, since the lowest states are too close to rank with confidence."]}, "run_times": {"this_property": ["Our DFT code, r²SCAN single point with density of states (16 atoms, 192 k-points, 900-point k-mesh for the density of states, spin-polarised): 90 s on 16 vCPUs (AMD EPYC)."]}}